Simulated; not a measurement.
{"formula": "Na2ZnSiO4", "space_group": "Pna2_1", "property": "spin–orbit splittings at the band edges", "method": {"name": "r²SCAN with spin–orbit coupling", "program": "dft", "known_error": "In our tests on 11 semiconductors with no atom heavier than tellurium, r²SCAN's split-off energies were typically 5% under the measured ones (in Carrier and Wei, arXiv:cond-mat/0403409), while its gaps are usually too narrow, and its spin splittings have had only one test against measurement (Sakano et al., arXiv:1205.3005)."}, "notes": ["The bands, and so the gap, were made self-consistent with spin–orbit coupling, with no atom moved.", "Coordinates of k are in the reciprocal axes of the conventional cell.", "The remaining notes are on the crystal's structure and ground state.", "The gap in r²SCAN is typically 20 to 30% too narrow, by our tests."], "values": {"r²SCAN_gap_without_the_coupling_eV": 3.84, "r²SCAN_gap_with_the_coupling_eV": 3.84, "valence_top_at": "near k = (0, 0.17, 0)", "conduction_bottom_at": "Γ", "valence_spin_splitting_meV": 5, "conduction_spin_splitting_meV": 0, "conduction_spin_splitting_coefficient_α_eV_Å": "under 0.05"}, "structure": {"cell": {"a": 10.816, "b": 5.229, "c": 7.087}, "sites": [["Na", "4a", 0.0921, 0.2525, 0], ["Na", "4a", 0.1571, 0.7883, 0.2468], ["Zn", "4a", 0.1564, 0.7982, 0.7493], ["Si", "4a", 0.094, 0.3034, 0.498], ["O", "4a", 0.0533, 0.7623, 0.9727], ["O", "4a", 0.1094, 0.6132, 0.5248], ["O", "4a", 0.1455, 0.1649, 0.689], ["O", "4a", 0.1694, 0.2196, 0.3067]], "relaxed_in": "r²SCAN", "starting_structure": "a calculated one from the Materials Project"}, "ground_state": {"method": "r²SCAN", "program": "dft", "energy_above_hull_meV_per_atom": 0, "magnetic_order": "none"}, "notes_on_the_results": {"notes": ["Without the coupling, neither edge is a threefold level that lies clear of the other bands, so no split-off energy is given.", "Spins at the valence edge: the band's two branches lie 4.8 meV apart. The edge is a valley away from the k-points at which time reversal makes them meet, so it has no linear coefficient.", "Spins at the conduction edge: the band's two branches lie within 1 meV of each other. Near Γ they have no splitting that is linear in k, or one with a coefficient under 0.05 eV Å."]}, "run_times": {"this_property": ["r²SCAN+SOC single point with band energies (32 atoms, 36 k-points, with a search for the band edges over many further k-points): 2.2 min on 16 vCPUs (AMD EPYC)."]}}